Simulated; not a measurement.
{"series": "Films of Ru2Si (space group Pnma) with diffuse faces", "what_changes": "the face and the current's direction", "about": "These values are gathered from the members' own records, and the series may have further members that aren't given here. A pair of members is compared in the methods that have both. The methods disagree on it if two put it in opposite orders, each by more than any stated margin, and it's otherwise too close to tell if one is within that margin. Signs are counted likewise. A percentage is null where the mean size is within the margin. Agreement between methods doesn't show that they're right.", "quantities": [{"quantity": "the resistivity at 10 nm and 295 K, in µΩ cm", "methods_and_checks": ["Plane-wave PAW DFT, on perfect crystals, each at its functional's own 0 K lattice. Each film or square line is a flawless single crystal at 295 K, with the bulk's bands, and with walls that are assumed to scatter every electron diffusely. Grain boundaries, liners, surface states and confinement are left out, so the narrowest widths only show that model's limit. It's solved in the relaxation-time approximation, in which each state takes the transport time of the nearest patch of the Fermi surface in the bulk's full Boltzmann solution for scattering by phonons. A mean is over 192 evenly spread orientations, as for long grains in series. This model passed its lab check on elemental metals' films. With diffuse faces the main method differed from 16 measured rises in resistivity of thin single-crystal films, of 6 elemental metals and nearly all from one laboratory, by 39% on average (12 too low), where our limit for passing is 50%, and gave about half of the one magnet's. It differed from 12 less certain values by a factor of 1.5 on average. An earlier study of this model missed a stricter limit on more films. Lines are unchecked. No compound has a firm check. The indices count a conventional cell whose a, b and c are 5.26, 4.01 and 7.39 Å."], "members": [{"member": "(001), with the current along [010]", "r²SCAN": 29.8, "PBEsol": 27.9, "RPBE": 32.6, "r²SCAN with spin–orbit coupling": 30.3}, {"member": "(001), with the current at right angles to [010]", "r²SCAN": 62.6, "PBEsol": 53.4, "RPBE": 65.3, "r²SCAN with spin–orbit coupling": 67.8}, {"member": "(100), with the current along [010]", "r²SCAN": 28.8, "PBEsol": 27.1, "RPBE": 31.7, "r²SCAN with spin–orbit coupling": 29.4}, {"member": "(100), with the current at right angles to [010]", "r²SCAN": 50.2, "PBEsol": 46.7, "RPBE": 55.2, "r²SCAN with spin–orbit coupling": 60.4}, {"member": "(010), with the current along [100]", "r²SCAN": 69.4, "PBEsol": 59.5, "RPBE": 71.6, "r²SCAN with spin–orbit coupling": 74.9}, {"member": "(010), with the current at right angles to [100]", "r²SCAN": 57.1, "PBEsol": 53.1, "RPBE": 61.9, "r²SCAN with spin–orbit coupling": 68.7}, {"member": "(110), with the current along [1-10]", "r²SCAN": 52.7, "PBEsol": 46.1, "RPBE": 55.3, "r²SCAN with spin–orbit coupling": 56.5}, {"member": "(110), with the current at right angles to [1-10]", "r²SCAN": 55.0, "PBEsol": 51.1, "RPBE": 59.9, "r²SCAN with spin–orbit coupling": 66.1}, {"member": "(101), with the current along [010]", "r²SCAN": 29.5, "PBEsol": 27.8, "RPBE": 32.4, "r²SCAN with spin–orbit coupling": 30.0}, {"member": "(101), with the current at right angles to [010]", "r²SCAN": 58.0, "PBEsol": 52.4, "RPBE": 62.0, "r²SCAN with spin–orbit coupling": 66.2}, {"member": "(011), with the current along [100]", "r²SCAN": 68.0, "PBEsol": 58.3, "RPBE": 70.3, "r²SCAN with spin–orbit coupling": 73.3}, {"member": "(011), with the current at right angles to [100]", "r²SCAN": 49.6, "PBEsol": 46.2, "RPBE": 53.9, "r²SCAN with spin–orbit coupling": 58.4}, {"member": "(111), with the current along [1-10]", "r²SCAN": 52.5, "PBEsol": 46.0, "RPBE": 55.2, "r²SCAN with spin–orbit coupling": 56.2}, {"member": "(111), with the current at right angles to [1-10]", "r²SCAN": 52.9, "PBEsol": 48.9, "RPBE": 57.3, "r²SCAN with spin–orbit coupling": 62.4}], "agreement": {"margin": 0.5, "all methods": {"on_each_member's_sign": {"agree": 14, "disagree": 0}, "on_each_pair's_order": {"agree": 79, "disagree": 6, "too_close_to_tell": 6}}, "PBEsol against r²SCAN": {"on_each_member's_sign": {"agree": 14, "disagree": 0}, "on_each_pair's_order": {"agree": 80, "disagree": 3, "too_close_to_tell": 8}, "mean_difference": -5.11, "mean_absolute_difference_as_percent_of_the_mean_size": 10.0, "mean_absolute_difference_in_changes_between_members_as_percent_of_their_mean_size": 22.5}, "RPBE against r²SCAN": {"on_each_member's_sign": {"agree": 14, "disagree": 0}, "on_each_pair's_order": {"agree": 84, "disagree": 0, "too_close_to_tell": 7}, "mean_difference": 3.46, "mean_absolute_difference_as_percent_of_the_mean_size": 6.8, "mean_absolute_difference_in_changes_between_members_as_percent_of_their_mean_size": 8.0}, "r²SCAN with spin–orbit coupling against r²SCAN": {"on_each_member's_sign": {"agree": 14, "disagree": 0}, "on_each_pair's_order": {"agree": 80, "disagree": 6, "too_close_to_tell": 5}, "mean_difference": 6.04, "mean_absolute_difference_as_percent_of_the_mean_size": 11.8, "mean_absolute_difference_in_changes_between_members_as_percent_of_their_mean_size": 31.3}}}]}